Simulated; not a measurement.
{"formula": "CaF2", "space_group": "Fm-3m", "property": "the elastic constants, and the bulk, shear and Young's moduli, in a hybrid", "method": {"name": "small strains in a hybrid, starting from the crystal as relaxed in HSEsol", "program": "dft", "run_in": "HSEsol", "as_run": ["The DFT code strained the relaxed crystal in HSEsol. Its stresses are corrected for a coarse k-mesh by runs of r²SCAN."], "in_general": "The crystal is strained slightly along each independent direction, in the hybrid that relaxed it and its own magnetic order. Each cell's atoms are relaxed on a coarse k-mesh, and r²SCAN's change of stress on a fine one corrects for that, except in a magnetic or correlated insulator, or where a strain nearly closes r²SCAN's gap. The moduli are Hill's means at 0 K. The DFT code relaxes the crystal and each strained cell's atoms, and gives the stresses. Our own scripts combine them and fit the constants."}, "notes": ["The DFT code strained the relaxed crystal in HSEsol. Its stresses are corrected for a coarse k-mesh by runs of r²SCAN."], "structure": {"cell": {"a": 5.399}, "sites": [["Ca", "4a", 0, 0, 0], ["F", "8c", 0.25, 0.25, 0.25]], "relaxed_in": "HSEsol", "starting_structure": "a measured one from the Crystallography Open Database"}, "values": {"bulk_modulus_in_GPa": 91, "shear_modulus_in_GPa": 45, "Young's_modulus_in_GPa": 116}, "notes_on_the_results": {"notes": ["Elastic constants in GPa (atoms relaxed under strains of about 1%): C₁₁ = 175, C₁₂ = 49.2, C₄₄ = 36.1.", "A polycrystal, by Hill's mean: bulk modulus 91.2 GPa, shear modulus 45.2 GPa, Young's modulus 116 GPa, Poisson's ratio 0.29.", "Held at the hybrid's lattice and not its own, and with its atoms relaxed, r²SCAN gives a bulk modulus of 99.1 GPa and a shear modulus of 46.4 GPa."]}, "run_times": {"this_calculation": ["r²SCAN relaxation in a fixed cell for the elastic constants, 3 runs (3 atoms, 432 k-points): from 1 s (1 step) to 3 s (3 steps) on 4 vCPUs (AMD EPYC), summing to 7 s.", "HSEsol relaxation in a fixed cell for the elastic constants, 2 runs (3 atoms, 4×4×4 k-mesh, 2 steps): 5 to 6 s each on 16 vCPUs (AMD EPYC).", "r²SCAN single point for the elastic constants, 4 runs (3 atoms): from 1 s (4×4×4 k-mesh) to 1 s (432 k-points) on 4 vCPUs (AMD EPYC), summing to 4 s.", "Together these used 3.7 vCPU-minutes."]}}